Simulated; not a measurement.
{"formula": "CuMg2Nb2O8", "space_group": "C2/c", "property": "orbital make-up of the electronic states", "method": {"name": "r²SCAN+U (U = 3 eV on Cu), with Löwdin's projections of the states", "program": "our DFT code", "known_error": "In our tests on eleven compounds of Cr to Ni, VASP's U, which acts on other orbitals than our DFT code's, gave the d states 1 to 9 points more of the valence edge, in one made the lowest empty state another band's, and moved the d states' centre up by up to 0.4 eV and the anion's p down by up to 0.6 in the five where those were compared, while another choice of orbitals often changes a share by 10 to 60% of itself."}, "notes": ["Our DFT code projects the states on free atoms' orbitals, made orthogonal by Löwdin's method, and our own script averages over energy, so counts and shares are approximate.", "A shell's centre is the mean energy of the middle 80% of its filled states, over all its element's atoms, and its marks are the means around their 10% and 90% points. Its count includes its share of the bonds, so a formally empty shell has one too.", "What a shell has below the lowest energy that is counted, as in the 2s bands of N, O and F, is left out, so its count can be short.", "Energies are from the valence-band top, and states are counted down to −12 eV. A shell may have gaps between its marks, so its centre is a mean and needn't be a level. Weight in a distant band can pull a mark far out, and the centre too.", "The U lowers the filled states of the shell that it acts on and raises the empty ones, so these figures depend on its size.", "The shares of the highest filled and the lowest empty state are means over any states that are degenerate with them. Those within 0.3 eV can differ, since a flatter band nearby can outweigh that state.", "The rest of the states lies in shells that aren't named, such as most elements' outer s, or in no orbital, as between the atoms. Most metals' empty p shells aren't projected on, so their neighbours' counts and shares take in part of that weight.", "The remaining notes are on the crystal's structure and ground state.", "In our tests on ten oxides and oxychlorides of divalent Cu, the gap in r²SCAN with a U missed measured ones by 0.4 eV on average, and was from 1.0 too narrow to 0.4 too wide.", "r²SCAN+U can choose the wrong magnetic order, or give one to a crystal that really has none."], "caution": "The crystal's structure or ground state is in some doubt; see the notes after the results.", "values": {"filled_shells": {"Cu 3d": {"electrons_per_atom": 9.1, "centre_eV": -3.23, "lower_mark_eV": -5.3, "upper_mark_eV": -1.1}, "Nb 4d": {"electrons_per_atom": 2.5, "centre_eV": -3.73, "lower_mark_eV": -5.1, "upper_mark_eV": -1.6}, "O 2p": {"electrons_per_atom": 5.0, "centre_eV": -2.41, "lower_mark_eV": -4.7, "upper_mark_eV": -0.7}}, "shares_within_0.3_eV_of_the_valence_band_top_percent": {"O 2p": 65, "Cu 3d": 29, "Nb 4d": 3, "the rest": 3}, "shares_within_0.3_eV_of_the_conduction_band_bottom_percent": {"Cu 3d": 65, "O 2p": 16, "Nb 4d": 12, "the rest": 6}, "shares_of_the_highest_filled_state_percent": {"O 2p": 64, "Cu 3d": 31, "Nb 4d": 2, "the rest": 3}, "shares_of_the_lowest_empty_state_percent": {"Cu 3d": 63, "Nb 4d": 20, "O 2p": 12, "the rest": 5}, "other_spins_edge_below_the_valence_band_top_eV": 0.18, "other_spins_edge_above_the_conduction_band_bottom_eV": 1.88, "top_and_bottom_have_opposite_spins": false}, "structure": {"cell": {"a": 18.893, "b": 5.988, "c": 5.094, "beta": 90.99}, "sites": [["Cu", "4e", 0, 0.1514, 0.25], ["Mg", "8f", 0.2292, 0.1402, 0.2466], ["Nb", "8f", 0.1153, 0.3324, 0.7345], ["O", "8f", 0.0574, 0.1325, 0.5632], ["O", "8f", 0.0716, 0.3895, 0.0683], ["O", "8f", 0.1878, 0.3971, 0.4517], ["O", "8f", 0.1902, 0.145, 0.8793]], "relaxed_in": "r²SCAN+U (U = 3 eV on Cu)", "starting_structure": "a calculated one from the Alexandria database"}, "ground_state": {"method": "r²SCAN+U", "program": "our DFT code", "energy_above_hull_meV_per_atom": 53, "magnetic_order": "ferromagnetic", "kind_of_order_is_decided_in_this_method": false}, "notes_on_the_results": {"notes": ["The remaining notes are on the crystal's structure and ground state.", "The magnetic order is undecided, since the lowest states are too close to rank with confidence.", "The electrons with a U may settle in several states, and this is the lowest that a search found in this cell."]}, "run_times": {"this_property": ["Our DFT code, r²SCAN+U single point with density of states (26 atoms, 5×5×5 k-mesh, 1,100-point k-mesh for the density of states, spin-polarised): 3.8 min on 16 vCPUs (Intel Xeon)."]}}